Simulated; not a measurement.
{"formula": "KLiCeBr6", "space_group": "P-31c", "property": "electric field gradients and quadrupole couplings", "method": {"name": "r²SCAN+rVV10", "program": "dft", "known_error": "In our tests on 74 crystals, 83 quadrupole couplings of various elements lay typically 10% from the measured ones, and within 25% four times in five, though small ones can be far off."}, "notes": ["The gradients are for atoms at rest. Vzz is the tensor's principal value of largest size. A coupling is the size of eQVzz/h, for the isotope's tabulated quadrupole moment Q (Stone, IAEA, INDC(NDS)-0833, 2021).", "Spin–orbit coupling is left out, which can move the gradients at and beside Ce. In our tests it moved some heavy elements' by next to nothing, and Bi's in Bi₂Se₃ by over half.", "The remaining notes are on the crystal's structure and ground state.", "r²SCAN leaves the 4f electron of trivalent Ce at the Fermi level, which can make an insulator a metal. A partly filled 4f shell has several states in r²SCAN, and a calculation can end in one that is up to 0.1 eV per atom above the lowest.", "The gap of a halide in r²SCAN+rVV10 is typically 25 to 35% too narrow, by our tests."], "caution": "The crystal's structure or ground state is in some doubt; see the notes after the results.", "values": {"sites": {"K": {"Vzz_1e21_V_per_m2": -0.2, "asymmetry": 0.0, "isotope": "39K", "quadrupole_coupling_size_MHz": 0.292, "highest_NQR_line_MHz": 0.146}, "Li": {"Vzz_1e21_V_per_m2": -0.009, "asymmetry": 0.0, "isotope": "7Li", "quadrupole_coupling_size_MHz": 0.0084, "highest_NQR_line_MHz": 0.0042}, "Ce": {"Vzz_1e21_V_per_m2": -0.176, "asymmetry": 0.0}, "Br": {"Vzz_1e21_V_per_m2": 7.82, "asymmetry": 0.59, "Vzz_axis": "towards a neighbouring Ce", "isotope": "79Br", "quadrupole_coupling_size_MHz": 58.4, "highest_NQR_line_MHz": 30.8}}}, "structure": {"cell": {"a": 7.103, "c": 13.866}, "sites": [["K", "2b", 0, 0, 0], ["Li", "2c", "1/3", "2/3", 0.25], ["Ce", "2d", "2/3", "1/3", 0.25], ["Br", "12i", 0.0052, 0.3709, 0.1349]], "relaxed_in": "r²SCAN+rVV10", "starting_structure": "a calculated one from the Alexandria database"}, "ground_state": {"method": "r²SCAN+rVV10", "program": "dft", "energy_above_hull_meV_per_atom": 21, "magnetic_order": "none"}, "notes_on_the_results": {"notes": ["By Löwdin's projections, Br's p orbital along the axis of Vzz holds 1.72 electrons, and the two across it 1.85 each on average. These counts move charge from anions to cations, so they compare only between sites with like neighbours, and to about 0.03 electron. In our tests an imbalance of under 0.2 electron followed the gradient poorly.", "The remaining notes are on the crystal's structure and ground state.", "Its Ce comes out tetravalent, with no moment, which is doubtful in a compound without N, O, F or Cl: in our tests Ce was trivalent in all 30 such compounds that had a gap and a measured structure, though most of their formulas ask for that. So the real crystal, if it exists, may have moments on Ce, and then a narrower gap or none, whatever the method's usual error."]}, "run_times": {"this_property": ["r²SCAN+rVV10 single point with electric field gradients (18 atoms, 75 k-points): 16 s on 16 vCPUs (AMD EPYC).", "r²SCAN+rVV10 single point (18 atoms, 75 k-points): 41 s on 16 vCPUs (Intel Xeon).", "Together these used 15 vCPU-minutes."]}}